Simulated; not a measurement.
{"formula": "RaPuO4(OH)·H2O", "space_group": "P-1", "property": "band gap", "method": {"name": "HSE06, without phonons or spin–orbit coupling", "program": "dft", "known_error": "We have no test on such magnets, and in our tests on four magnetic dioxides of actinides HSE06 missed the measured gap by 0.3 eV on average."}, "notes": ["Spin–orbit coupling, which is left out, splits a partly filled f shell, and may change this gap markedly.", "Coordinates of k are in the reciprocal axes of the conventional cell.", "The remaining notes are on the crystal's structure and ground state.", "Nearly all the compounds of Ra from which the hull is built are copies of like elements' compounds, so a missing competing phase is likelier than usual.", "A partly filled 5f shell has several states in r²SCAN, and a calculation can end in one that is up to 0.1 eV per atom above the lowest, with another gap and another ranking of the magnetic orders.", "r²SCAN puts the filled 5f levels of plutonium too high and the empty ones too low, so the real gap may be much wider than r²SCAN's, as it was by 1.5 to 2 eV in our tests of three dioxides.", "r²SCAN can choose the wrong magnetic order, or give one to a crystal that really has none."], "caution": "The crystal's structure or ground state is in some doubt; see the notes after the results.", "structure": {"cell": {"a": 6.85, "b": 7.071, "c": 7.588, "alpha": 89.81, "beta": 65.52, "gamma": 65.42}, "sites": [["Ra", "2i", 0.2137, 0.4531, 0.166], ["Pu", "1a", 0, 0, 0], ["Pu", "1h", 0.5, 0.5, 0.5], ["O", "2i", 0.073, 0.2293, 0.9807], ["O", "2i", 0.2143, 0.4959, 0.5382], ["O", "2i", 0.2465, 0.843, 0.0678], ["O", "2i", 0.2935, 0.8623, 0.6653], ["O", "2i", 0.3253, 0.0751, 0.338], ["O", "2i", 0.4691, 0.4269, 0.7427], ["H", "2i", 0.2629, 0.9511, 0.5721], ["H", "2i", 0.3596, 0.9499, 0.2556], ["H", "2i", 0.479, 0.0632, 0.3253]], "relaxed_in": "r²SCAN", "starting_structure": "a guess, made by putting other elements into another crystal's structure, with its cell estimated from like compounds, by learned potentials and a fit to DFT's volumes"}, "values": {"band_gap_eV": 3.64, "gap_type": "direct", "valence_top_at": "zone-boundary point k = (0, 0.5, −0.5)", "conduction_bottom_at": "zone-boundary point k = (0, 0.5, −0.5)", "least_direct_gap_eV": 3.64, "band_gap_with_spin_orbit_eV": null}, "ground_state": {"method": "r²SCAN", "program": "dft", "energy_above_hull_meV_per_atom": 2, "band_gap_eV": 2.22, "band_gap_with_spin_orbit_eV": 1.68, "magnetic_order": "ferrimagnetic"}, "notes_on_the_results": {"notes": ["Both edges belong to the spin of the positive moments.", "HSE06 with spin–orbit coupling isn't set up here for magnets. The change that the coupling makes in r²SCAN would leave a gap of 3.10 eV, but what it does to this partly filled shell there needn't hold in HSE06.", "The remaining notes are on the crystal's structure and ground state.", "The ground state's moments on plutonium are the spins alone, without the orbital moments that spin–orbit coupling brings. The real moments on plutonium, and their order, may be quite different, or they may vanish.", "Its opposed Pu moments are equal, as in an antiferromagnet, and it counts as ferrimagnetic only because no symmetry relates their sites."]}, "run_times": {"this_property": ["HSE06 single point with band energies, 2 runs (22 atoms, 3×3×3 k-mesh, bands at 8 k-points, spin-polarised): 7.9 to 8.1 min each on 32 vCPUs (Intel Xeon).", "PBEsol+U single point, 2 runs (22 atoms, 12 k-points, spin-polarised): 26 to 32 s each on 4 vCPUs (Intel Xeon).", "PBEsol+U search for the lowest filling of the orbitals (22 atoms, 12 k-points, spin-polarised, light settings): 18 s on 4 vCPUs (Intel Xeon).", "Together these used 8.6 vCPU-hours."]}}